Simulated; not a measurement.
{"formula": "CaLaAgGe", "space_group": "F-43m", "property": "Bader charges", "method": {"name": "r²SCAN, with Bader's analysis of the density", "program": "our DFT code", "known_error": "In our tests on over 100 crystals, our DFT code's and VASP's mean charges of an element differed by 0.01 e in the median, and by about 0.3 e at most, in perchlorates, where our DFT code's match a calculation with all the electrons."}, "notes": ["A Bader charge is not an oxidation state: in a salt it's usually smaller, and in an alloy it also counts how the atoms share the space.", "Our own script averages the atoms' charges, and gives any maximum of the density on a bond between two like atoms of a non-metal or metalloid to those atoms.", "Electrons between the atoms, as in an electride, count as an atom's unless the density has a maximum there."], "structure": {"cell": {"a": 7.434}, "sites": [["Ca", "4a", 0, 0, 0], ["La", "4b", 0.5, 0.5, 0.5], ["Ag", "4c", 0.25, 0.25, 0.25], ["Ge", "4d", 0.75, 0.75, 0.75]], "relaxed_in": "r²SCAN", "starting_structure": "a calculated one from the Alexandria database"}, "values": {"mean_charges_e": {"Ca": 1.35, "La": 1.39, "Ag": -1.05, "Ge": -1.69}, "mean_basin_volumes_Å3": {"Ca": 14.7, "La": 24.0, "Ag": 29.6, "Ge": 34.4}}, "ground_state": {"method": "r²SCAN", "program": "our DFT code", "energy_above_hull_meV_per_atom": 65, "magnetic_order": "none"}, "run_times": {"this_property": ["Our DFT code, r²SCAN single point with Bader charges (4 atoms, 13×13×13 k-mesh): 12 s on 4 vCPUs (AMD EPYC)."]}}